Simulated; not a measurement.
{"formula": "CsYZnSe3", "space_group": "Cmcm", "property": "relaxed structure and ground state", "method": {"name": "vdW-DF3-opt2", "program": "VASP 6.6.1", "in_general": "The crystal is relaxed with density functional theory in VASP, a plane-wave PAW code, using vdW-DF3-opt2, a nonlocal van der Waals functional, with spin. DFT starts from a learned potential's guess (PET-MAD or PET-OMat) where that lies near the starting structure, and from the starting structure too where the guess goes far. A few collinear magnetic orders are tried wherever a moment survives, and the relaxation keeps the starting symmetry unless such an order lowers it. All this is at 0 K, for perfectly ordered crystals, without zero-point energy, spin–orbit coupling or a Hubbard U. VASP gives the energies, forces and stresses, and our own optimiser moves the atoms and the cell, with the stress corrected for the finite cutoff."}, "structure": {"cell": {"a": 4.129, "b": 15.726, "c": 10.873}, "sites": [["Cs", "4c", 0, 0.2581, 0.25], ["Y", "4a", 0, 0, 0], ["Zn", "4c", 0, 0.5407, 0.25], ["Se", "4c", 0, 0.944, 0.25], ["Se", "8f", 0, 0.3796, 0.557]], "relaxed_in": "vdW-DF3-opt2", "starting_structure": "a measured one from the Crystallography Open Database", "before_relaxation": {"space_group": "Cmcm", "cell": {"a": 4.141, "b": 15.814, "c": 10.928}, "sites": [["Cs", "4c", 0, 0.259, 0.25], ["Y", "4a", 0, 0, 0], ["Zn", "4c", 0, 0.5406, 0.25], ["Se", "4c", 0, 0.9456, 0.25], ["Se", "8f", 0, 0.3813, 0.5578]]}}, "values": {"volume_Å3_per_atom": 29.42, "density_g_per_cm3": 4.93, "formation_energy_eV_per_atom": -1.461, "band_gap_eV": 2.04, "least_direct_gap_eV": 2.04, "magnetic_order": "none"}, "measured": ["Measured at 153 K: a = 4.141 Å, b = 15.814 Å and c = 10.928 Å (Mitchell et al., Inorganic Chemistry, 2002; COD 4317677). The relaxed volume is 1.3% smaller. In the measured cell, the relaxed fractional coordinates put every atom within 0.03 Å of its measured place."], "notes_on_the_results": {"notes": ["Relaxed CsYZnSe₃: space group Cmcm, 12 atoms in the primitive cell, 29.42 Å³ per atom, 4.93 g/cm³", "Neighbours: Cs has 8 Se (2 at 3.58, 4 at 3.65 and 2 at 3.85 Å). Y has 6 Se (2 at 2.86 and 4 at 2.87 Å) [YSe₆ octahedron]. Zn has 4 Se (2 at 2.45 and 2 at 2.56 Å) [ZnSe₄ tetrahedron, angles 107 to 118°]. Se1 has 2 Zn at 2.56 Å (107° apart), 2 Y at 2.86 Å and 2 Cs at 3.58 Å. Se2 has 1 Zn at 2.45 Å, 2 Y at 2.87 Å and 3 Cs (2 at 3.65 and 1 at 3.85 Å). The shortest Y–Zn distance is 3.47 Å and Cs–Zn 3.99 Å.", "Formation energy: −1.461 eV per atom, from bcc Cs (space group Im-3m), hcp Y (space group P6_3/mmc), hcp Zn (space group P6_3/mmc) and trigonal Se (space group P3_121).", "Magnetism: no moments survive from a start with parallel spins.", "Band gap (vdW-DF3-opt2): 2.04 eV, direct, at Γ."]}, "run_times": {"this_calculation": ["VASP, vdW-DF3-opt2 single point, 2 runs (12 atoms): 77 s (20 k-points, spin-polarised, light settings) and 1.9 min (81 k-points) on 16 vCPUs.", "The learned potential PET-OMat, finite-difference Hessian to precondition DFT's relaxation (12 atoms): 11 s on 4 vCPUs (AMD EPYC).", "VASP, vdW-DF3-opt2 relaxation (12 atoms, 20 k-points, 4 steps): 4.6 min on 16 vCPUs (AMD EPYC).", "VASP, vdW-DF3-opt2 single point with band energies (12 atoms, 48 k-points, bands at 57 k-points): 2.4 min on 16 vCPUs (AMD EPYC).", "Together these used 2.7 vCPU-hours."]}}